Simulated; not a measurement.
{"formula": "Ca6GaAl2", "space_group": "Immm", "property": "magnetic moments under pressure", "method": {"name": "r²SCAN, from cells of slightly less and more volume with the shape and atoms relaxed, at 0 K", "program": "dft", "known_error": "In our tests of r²SCAN on three strongly magnetic metals, the net moment's fall with pressure was within 12% of the measured one in two of them, but three times too small in YFe₂, and in 29 crystals whose d ln m/d ln V was 1 or more, another meta-GGA found no magnetic order in half, and typically differed by a factor of two in the rest."}, "caution": "The crystal's structure or ground state is in some doubt; see the notes after the results.", "values": {"log_moment_slope_with_log_volume": -0.64, "hydrostatic_bulk_modulus_GPa": 27.4}, "structure": {"cell": {"a": 10.133, "b": 10.328, "c": 10.76}, "sites": [["Ca", "8l", 0, 0.2866, 0.3321], ["Ca", "8m", 0.1924, 0, 0.253], ["Ca", "8n", 0.1754, 0.2648, 0], ["Ga", "2a", 0, 0, 0], ["Ga", "2c", 0.5, 0.5, 0], ["Al", "4e", 0.3608, 0, 0], ["Al", "4j", 0.5, 0, 0.3792]], "relaxed_in": "r²SCAN", "starting_structure": "a calculated one from the Alexandria database"}, "ground_state": {"method": "r²SCAN", "program": "dft", "energy_above_hull_meV_per_atom": 72, "magnetic_order": "ferromagnetic", "kind_of_order_is_decided_in_this_method": false}, "notes_on_the_results": {"notes": ["With 2% less and more volume (steps of 0.02 in ln V), and the shape and atoms relaxed, in the same magnetic order, the pressure changes by +0.57 and −0.53 GPa, which is a bulk modulus of 27.4 GPa. Each 1% of volume changes a by 0.26%, b by 0.26% and c by 0.47%.", "The integral of the spin density's size, which is 0.17 μB per atom, changes by +1.28% when squeezed and by −1.26% when stretched, so d ln m/d ln V is −0.64. The net moment changes by +0.016 and −0.023 μB per formula unit.", "The remaining notes are on the crystal's structure and ground state.", "The magnetic order is undecided, since a rougher run with opposed spins, which are slight within the atomic spheres, ended near or below parallel spins and wasn't followed up. DFT often gives a metal weak moments that the real one lacks, so this one's may not be real."]}, "run_times": {"this_property": ["r²SCAN relaxation in a fixed cell, 6 runs (18 atoms, 192 k-points, spin-polarised): from 36 s (2 steps) to 2.5 min (3 steps) on 16 vCPUs, summing to 8.7 min."]}}